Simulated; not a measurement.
{"formula": "C9H16CuN2O7", "space_group": "P-1", "property": "effective masses", "method": {"name": "r²SCAN+rVV10 without spin–orbit coupling or phonons, as the bare bands' conductivity masses, averaged over each edge's carriers at 300 K", "program": "The DFT code and BoltzTraP2 26.3.1"}, "notes": ["A carrier's mass is the harmonic mean over directions.", "The distance to the next band is the least at one k-point, among the states within 0.1 eV of the edge.", "A density-of-states mass is that of one band with both spins which would hold as many carriers.", "The moments are held in their order, which a real crystal may have lost at 300 K. Another order, even of nearly the same energy, can halve or double a heavy mass.", "Values are capped at 50 mₑ. A heavier mass is only rough, and the interpolation's noise can make it far too light.", "Coordinates of k are in the reciprocal axes of the conventional cell.", "The remaining notes are on the crystal's structure and ground state.", "r²SCAN binds monovalent Cu in oxides too weakly against divalent Cu and the metal, by about 0.1 eV for each Cu atom in our test against measurement. So it makes Cu₂O unstable against CuO and Cu, though the real one is stable.", "Without a U, the gap in r²SCAN+rVV10 of a compound with moments on an open d shell can be several times too narrow.", "r²SCAN+rVV10 can choose the wrong magnetic order, or give one to a crystal that really has none."], "caution": "Some of these results are doubtful; see the notes after them.", "values": {"electron_mass_mₑ": "over 50", "electron_masses_by_direction_mₑ": {"along [10−1]": 32, "at 23° from [1−10]": "over 50", "at 16° from [110]": "over 50"}, "electron_density_of_states_mass_mₑ": 14, "effective_density_of_conduction_states_at_300_K_per_cm3": 1.4e+21, "conduction_bottom_at": "zone-boundary point k = (0.5, 0.5, 0.5)", "distance_to_the_next_conduction_band_of_its_spin_eV": 0.01, "distance_to_the_conduction_bottom_of_the_other_spin_eV": 1.17, "hole_mass_mₑ": 20, "hole_masses_by_direction_mₑ": {"along [10−1]": 7.1, "at 24° from [1−10]": "over 50", "at 17° from [111]": "over 50"}, "hole_density_of_states_mass_mₑ": 11, "effective_density_of_valence_states_at_300_K_per_cm3": 9e+20, "valence_top_at": "zone-boundary point k = (0, 0.5, 0.5)", "distance_to_the_next_valence_band_of_its_spin_eV": 0.03, "distance_to_the_valence_top_of_the_other_spin_eV": 0.17}, "structure": {"cell": {"a": 7.668, "b": 8.63, "c": 10.33, "alpha": 74.62, "beta": 70.39, "gamma": 79.61}, "sites": [["N", "2i", 0.0623, 0.4355, 0.2521], ["N", "2i", 0.1832, 0.1701, 0.4092], ["H", "2i", 0.013, 0.086, 0.7535], ["H", "2i", 0.0357, 0.7693, 0.001], ["H", "2i", 0.1156, 0.3555, 0.7465], ["H", "2i", 0.1645, 0.032, 0.8348], ["H", "2i", 0.1759, 0.0521, 0.4617], ["H", "2i", 0.1766, 0.8856, 0.6746], ["H", "2i", 0.1892, 0.0991, 0.2285], ["H", "2i", 0.2765, 0.2151, 0.4378], ["H", "2i", 0.2678, 0.002, 1.0149], ["H", "2i", 0.3171, 0.6148, 0.8645], ["H", "2i", 0.3357, 0.7615, 0.609], ["H", "2i", 0.4122, 0.1067, 0.8999], ["H", "2i", 0.4061, 0.1484, 0.221], ["H", "2i", 0.4238, 0.3404, 0.9853], ["H", "2i", 0.4313, 0.3625, 0.7552], ["H", "2i", 0.4701, 0.709, 0.402], ["Cu", "2i", 0.0471, 0.6761, 0.5492], ["C", "2i", 0.0033, 0.5826, 0.1885], ["C", "2i", 0.0897, 0.6512, 0.0489], ["C", "2i", 0.2089, 0.3498, 0.1792], ["C", "2i", 0.244, 0.5647, 0.9738], ["C", "2i", 0.2558, 0.1823, 0.2559], ["C", "2i", 0.2982, 0.7693, 0.2696], ["C", "2i", 0.3043, 0.4121, 0.0398], ["C", "2i", 0.3716, 0.491, 0.4095], ["C", "2i", 0.4405, 0.6534, 0.3289], ["O", "2i", 0.0848, 0.9927, 0.7954], ["O", "2i", 0.1299, 0.7844, 0.3484], ["O", "2i", 0.2203, 0.4872, 0.511], ["O", "2i", 0.2257, 0.831, 0.594], ["O", "2i", 0.2829, 0.0838, 0.9274], ["O", "2i", 0.352, 0.8475, 0.1458], ["O", "2i", 0.4641, 0.366, 0.3745]], "relaxed_in": "r²SCAN+rVV10", "starting_structure": "a measured one from the Crystallography Open Database"}, "ground_state": {"method": "r²SCAN+rVV10", "program": "dft", "energy_above_hull_meV_per_atom": 135, "magnetic_order": "ferromagnetic", "kind_of_order_is_decided_in_this_method": false}, "notes_on_the_results": {"notes": ["Electrons, whose edge lies at the zone-boundary point k = (0.5, 0.5, 0.5): 31.5 mₑ along [10−1], 400 at 23° from [1−10] and 1500 at 16° from [110], with a harmonic mean of 86. Their density-of-states mass, that of one band with both spins which would hold as many carriers as all their valleys do, is 14.3 mₑ. At the edge's own wavevector, the next band of its spin lies 0.03 eV higher. Among the states within 0.1 eV of the edge, that vertical distance falls to about 0.01 eV. The other spin's edge lies about 1.17 eV higher.", "Holes, whose edge lies at the zone-boundary point k = (0, 0.5, 0.5): 7.14 mₑ along [10−1], 150 at 24° from [1−10] and 2200 at 17° from [111], with a harmonic mean of 20.4. Their density-of-states mass, that of one band with both spins which would hold as many carriers as all their valleys do, is 10.8 mₑ. At the edge's own wavevector, the next band of its spin lies 0.05 eV lower. Among the states within 0.1 eV of the edge, that vertical distance falls to about 0.03 eV. The other spin's edge lies about 0.17 eV lower.", "The gap of these bands, 1.90 eV, is well under HSE06's, 4.26, but HSE06 can overstate the gaps of such compounds, so either may be the nearer.", "The remaining notes are on the crystal's structure and ground state.", "The magnetic order is undecided, since the lowest states are too close to rank with confidence."], "on_the_method": {"known_error": "We have no test on magnets or on crystals of molecules or on bands as narrow as its electrons' and holes', whose masses depend strongly on the functional, and whose real carriers often hop as small polarons."}}, "run_times": {"this_property": ["r²SCAN+rVV10 single point with band energies, 5 runs (70 atoms, 75 k-points, spin-polarised): from 36 s (bands at 1 k-point) to 2.1 min (bands at 320 k-points) on 16 vCPUs (AMD EPYC), summing to 7.1 min.", "BoltzTraP2, band interpolation and Boltzmann transport (70 atoms, 6 bands, 273 irreducible k-points): 3 s on 4 vCPUs (AMD EPYC).", "Together these used 1.9 vCPU-hours."]}}